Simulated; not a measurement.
{"material": "amorphous Sc₀.₇La₀.₃O₁.₅ on 4H-SiC", "family": "amorphous insulators on GaN and silicon carbide", "design": {"channel": "4H-SiC", "host": "Sc", "guest": "La", "share": 0.3, "nitrogen": 0}, "what": "one periodic stack of amorphous Sc₀.₇La₀.₃O₁.₅ and 4H-SiC(0001), with two interfaces", "formula": "La12Sc28C120H24O72Si120", "method": "Quenched from the melt with the learned potential PET-MAD, and partly relaxed in r²SCAN with the channel's inner planes held. The barriers use this stack's line-up, HSE06 edges for the channel, and dielectric-dependent PBE0 edges for the vibrating glass. The channel is two mirrored halves, whose backs are capped with hydrogen and face each other across a gap.", "check_against_measurements": {"summary": "Barriers for holes were compared with 18 photoemission values from three groups, mostly of simple oxides on GaN. A change of insulator within one group's values was 0.63 eV off, against 1.03 eV for predicting no change, but among the metal oxides alone it was hardly better than predicting no change. Barriers for electrons failed the same check (1.6 eV off, no better than no change), and oxynitrides, the interface's own dipole and the other properties are unchecked.", "properties": {"barrier for holes": {"bar": "missed, with an error in a change of 0.63 eV, where 0.5 was allowed and predicting no change gives 1.03", "least_change_taken_as_resolved": "0.65 eV"}}, "failed": {"barrier for electrons": "an error in a change of 1.63 eV, against a bar of 0.50 and 1.60 for predicting no change"}}, "known_limit": "Against 12 measured cases on GaN and SiC, ten of this method's conduction edges were within about 0.8 eV, as often high as low. MgO's was about 3 eV too low, and that of an oxide of Al and Ti 1.5 eV too high. So a change in the barrier for electrons between insulators was no better than predicting none.", "caveats": ["By our own rule, a cell is partly crystallised if its cations' strongest Bragg peak is over half a perfect crystal's. Glassy ones have 0.15 to 0.4 of it, and some lie between.", "The hybrid's gaps of these glasses can miss those of real films by about 2 eV either way. Silica's is 9.9 eV against a measured 8.9 (Afanas'ev and Stesmans, 2000), and MgO's barriers on GaN are 2.3 eV for holes and 0.1 for electrons, against a measured 1.2 and 2.8 (Supardan and colleagues, 2019)."], "quench_ps": 13.8, "partly_crystallised": false, "strongest_bragg_peak_of_the_cations": 0.217, "barriers_ev": {"electrons": 0.983, "holes": 1.618}, "r2scan_gap_at_one_k_point_ev": 2.084, "largest_force_left_ev_angstrom": 0.098, "structure_from_learned_potential": {"lattice_angstrom": [[9.228, 5.328, 0.0], [-9.228, 5.328, 0.0], [0.0, 0.0, 46.804]], "sites_fractional": [["Si", 0.9982, 0.4983, 0.5849], ["Si", 0.1668, 0.8349, 0.5849], ["Si", 0.9967, 0.0006, 0.5852], ["Si", 0.1663, 0.3342, 0.5866], ["Si", 0.3318, 0.6652, 0.5856], ["Si", 0.3313, 0.1666, 0.5868], ["Si", 0.5038, 0.5004, 0.5874], ["Si", 0.6661, 0.8344, 0.5857], ["Si", 0.4975, 0.9997, 0.5859], ["Si", 0.6651, 0.3316, 0.5851], ["Si", 0.8343, 0.6679, 0.584], ["Si", 0.8315, 0.1655, 0.5856], ["C", 0.1655, 0.6665, 0.5723], ["C", 0.3329, 0.0008, 0.5724], ["C", 0.1653, 0.1673, 0.5729], ["C", 0.3349, 0.4997, 0.5732], ["C", 0.4982, 0.833, 0.5726], ["C", 0.4987, 0.3327, 0.5727], ["C", 0.6664, 0.6678, 0.5724], ["C", 0.8313, 0.0003, 0.5719], ["C", 0.6651, 0.1646, 0.5723], ["C", 0.8322, 0.499, 0.5718], ["C", 0.0012, 0.8357, 0.5717], ["C", 0.9987, 0.3319, 0.5723], ["Si", 0.1665, 0.6667, 0.5317], ["Si", 0.3334, 0.0004, 0.5319], ["Si", 0.1666, 0.167, 0.5322], ["Si", 0.3338, 0.4998, 0.5323], ["Si", 0.4996, 0.8333, 0.5319], ["Si", 0.4994, 0.3333, 0.5322], ["Si", 0.666, 0.6666, 0.5319], ["Si", 0.8329, 0.0001, 0.5316], ["Si", 0.6662, 0.166, 0.5318], ["Si", 0.833, 0.4996, 0.5315], ["Si", 0.0005, 0.8341, 0.5315], ["Si", 0.9998, 0.3328, 0.5318], ["C", 0.1667, 0.5, 0.5184], ["C", 0.3333, 0.8333, 0.5184], ["C", 0.1667, 1.0, 0.5184], ["C", 0.3333, 0.3333, 0.5184], ["C", 0.5, 0.6667, 0.5184], ["C", 0.5, 0.1667, 0.5184], ["C", 0.6667, 0.5, 0.5184], ["C", 0.8333, 0.8333, 0.5184], ["C", 0.6667, 1.0, 0.5184], ["C", 0.8333, 0.3333, 0.5184], ["C", 0.0, 0.6667, 0.5184], ["C", 0.0, 0.1667, 0.5184], ["Si", 0.1667, 0.5, 0.4779], ["Si", 0.3333, 0.8333, 0.4779], ["Si", 0.1667, 1.0, 0.4779], ["Si", 0.3333, 0.3333, 0.4779], ["Si", 0.5, 0.6667, 0.4779], ["Si", 0.5, 0.1667, 0.4779], ["Si", 0.6667, 0.5, 0.4779], ["Si", 0.8333, 0.8333, 0.4779], ["Si", 0.6667, 1.0, 0.4779], ["Si", 0.8333, 0.3333, 0.4779], ["Si", 0.0, 0.6667, 0.4779], ["Si", 0.0, 0.1667, 0.4779], ["C", 0.1667, 0.6667, 0.4644], ["C", 0.3333, 0.0, 0.4644], ["C", 0.1667, 0.1667, 0.4644], ["C", 0.3333, 0.5, 0.4644], ["C", 0.5, 0.8333, 0.4644], ["C", 0.5, 0.3333, 0.4644], ["C", 0.6667, 0.6667, 0.4644], ["C", 0.8333, 0.0, 0.4644], ["C", 0.6667, 0.1667, 0.4644], ["C", 0.8333, 0.5, 0.4644], ["C", 0.0, 0.8333, 0.4644], ["C", 0.0, 0.3333, 0.4644], ["Si", 0.1667, 0.6667, 0.4241], ["Si", 0.3333, 0.0, 0.4241], ["Si", 0.1667, 0.1667, 0.4241], ["Si", 0.3333, 0.5, 0.4241], ["Si", 0.5, 0.8333, 0.4241], ["Si", 0.5, 0.3333, 0.4241], ["Si", 0.6667, 0.6667, 0.4241], ["Si", 0.8333, 0.0, 0.4241], ["Si", 0.6667, 0.1667, 0.4241], ["Si", 0.8333, 0.5, 0.4241], ["Si", 0.0, 0.8333, 0.4241], ["Si", 0.0, 0.3333, 0.4241], ["C", 1.0, 0.5, 0.4108], ["C", 0.1667, 0.8333, 0.4108], ["C", 0.0, 0.0, 0.4108], ["C", 0.1667, 0.3333, 0.4108], ["C", 0.3333, 0.6667, 0.4108], ["C", 0.3333, 0.1667, 0.4108], ["C", 0.5, 0.5, 0.4108], ["C", 0.6667, 0.8333, 0.4108], ["C", 0.5, 1.0, 0.4108], ["C", 0.6667, 0.3333, 0.4108], ["C", 0.8333, 0.6667, 0.4108], ["C", 0.8333, 0.1667, 0.4108], ["Si", 1.0, 0.5, 0.3703], ["Si", 0.1667, 0.8333, 0.3703], ["Si", 0.0, 0.0, 0.3703], ["Si", 0.1667, 0.3333, 0.3703], ["Si", 0.3333, 0.6667, 0.3703], ["Si", 0.3333, 0.1667, 0.3703], ["Si", 0.5, 0.5, 0.3703], ["Si", 0.6667, 0.8333, 0.3703], ["Si", 0.5, 1.0, 0.3703], ["Si", 0.6667, 0.3333, 0.3703], ["Si", 0.8333, 0.6667, 0.3703], ["Si", 0.8333, 0.1667, 0.3703], ["C", 0.1667, 0.6667, 0.3569], ["C", 0.3333, 0.0, 0.3569], ["C", 0.1667, 0.1667, 0.3569], ["C", 0.3333, 0.5, 0.3569], ["C", 0.5, 0.8333, 0.3569], ["C", 0.5, 0.3333, 0.3569], ["C", 0.6667, 0.6667, 0.3569], ["C", 0.8333, 0.0, 0.3569], ["C", 0.6667, 0.1667, 0.3569], ["C", 0.8333, 0.5, 0.3569], ["C", 0.0, 0.8333, 0.3569], ["C", 0.0, 0.3333, 0.3569], ["H", 0.1667, 0.6667, 0.334], ["H", 0.3333, 0.0, 0.334], ["H", 0.1667, 0.1667, 0.334], ["H", 0.3333, 0.5, 0.334], ["H", 0.5, 0.8333, 0.334], ["H", 0.5, 0.3333, 0.334], ["H", 0.6667, 0.6667, 0.334], ["H", 0.8333, 0.0, 0.334], ["H", 0.6667, 0.1667, 0.334], ["H", 0.8333, 0.5, 0.334], ["H", 0.0, 0.8333, 0.334], ["H", 0.0, 0.3333, 0.334], ["Si", 0.0014, 0.5053, 0.9997], ["Si", 0.1646, 0.8383, 0.9994], ["Si", 0.9976, 0.0028, 0.9999], ["Si", 0.1634, 0.3337, 0.997], ["Si", 0.3327, 0.6719, 0.9987], ["Si", 0.3342, 0.1682, 0.998], ["Si", 0.5004, 0.5025, 0.0071], ["Si", 0.6656, 0.8394, 0.9996], ["Si", 0.4995, 0.9992, 1.0], ["Si", 0.6711, 0.3378, 0.9997], ["Si", 0.8355, 0.6709, 0.9994], ["Si", 0.8344, 0.1733, 0.9999], ["C", 0.1676, 0.6715, 0.013], ["C", 0.3334, 0.0032, 0.0128], ["C", 0.1677, 0.1701, 0.0118], ["C", 0.3312, 0.5015, 0.0117], ["C", 0.4988, 0.8329, 0.0137], ["C", 0.501, 0.3348, 0.0129], ["C", 0.6676, 0.6713, 0.0127], ["C", 0.832, 0.004, 0.0134], ["C", 0.6662, 0.1693, 0.0133], ["C", 0.8346, 0.5044, 0.0134], ["C", 0.9986, 0.8369, 0.0136], ["C", 0.0022, 0.338, 0.013], ["Si", 0.167, 0.668, 0.0535], ["Si", 0.3329, 0.0004, 0.0534], ["Si", 0.1666, 0.167, 0.053], ["Si", 0.332, 0.5, 0.0539], ["Si", 0.4996, 0.8335, 0.0538], ["Si", 0.5, 0.3326, 0.0542], ["Si", 0.6675, 0.6681, 0.0543], ["Si", 0.833, 0.001, 0.0537], ["Si", 0.6669, 0.1671, 0.0536], ["Si", 0.8342, 0.5008, 0.0537], ["Si", 0.0001, 0.8339, 0.0537], ["Si", 0.0004, 0.3339, 0.0534], ["C", 0.1667, 0.5, 0.0671], ["C", 0.3333, 0.8333, 0.0671], ["C", 0.1667, 1.0, 0.0671], ["C", 0.3333, 0.3333, 0.0671], ["C", 0.5, 0.6667, 0.0671], ["C", 0.5, 0.1667, 0.0671], ["C", 0.6667, 0.5, 0.0671], ["C", 0.8333, 0.8333, 0.0671], ["C", 0.6667, 1.0, 0.0671], ["C", 0.8333, 0.3333, 0.0671], ["C", 0.0, 0.6667, 0.0671], ["C", 0.0, 0.1667, 0.0671], ["Si", 0.1667, 0.5, 0.1076], ["Si", 0.3333, 0.8333, 0.1076], ["Si", 0.1667, 1.0, 0.1076], ["Si", 0.3333, 0.3333, 0.1076], ["Si", 0.5, 0.6667, 0.1076], ["Si", 0.5, 0.1667, 0.1076], ["Si", 0.6667, 0.5, 0.1076], ["Si", 0.8333, 0.8333, 0.1076], ["Si", 0.6667, 1.0, 0.1076], ["Si", 0.8333, 0.3333, 0.1076], ["Si", 0.0, 0.6667, 0.1076], ["Si", 0.0, 0.1667, 0.1076], ["C", 0.1667, 0.6667, 0.1211], ["C", 0.3333, 0.0, 0.1211], ["C", 0.1667, 0.1667, 0.1211], ["C", 0.3333, 0.5, 0.1211], ["C", 0.5, 0.8333, 0.1211], ["C", 0.5, 0.3333, 0.1211], ["C", 0.6667, 0.6667, 0.1211], ["C", 0.8333, 0.0, 0.1211], ["C", 0.6667, 0.1667, 0.1211], ["C", 0.8333, 0.5, 0.1211], ["C", 0.0, 0.8333, 0.1211], ["C", 0.0, 0.3333, 0.1211], ["Si", 0.1667, 0.6667, 0.1614], ["Si", 0.3333, 0.0, 0.1614], ["Si", 0.1667, 0.1667, 0.1614], ["Si", 0.3333, 0.5, 0.1614], ["Si", 0.5, 0.8333, 0.1614], ["Si", 0.5, 0.3333, 0.1614], ["Si", 0.6667, 0.6667, 0.1614], ["Si", 0.8333, 0.0, 0.1614], ["Si", 0.6667, 0.1667, 0.1614], ["Si", 0.8333, 0.5, 0.1614], ["Si", 0.0, 0.8333, 0.1614], ["Si", 0.0, 0.3333, 0.1614], ["C", 1.0, 0.5, 0.1747], ["C", 0.1667, 0.8333, 0.1747], ["C", 0.0, 0.0, 0.1747], ["C", 0.1667, 0.3333, 0.1747], ["C", 0.3333, 0.6667, 0.1747], ["C", 0.3333, 0.1667, 0.1747], ["C", 0.5, 0.5, 0.1747], ["C", 0.6667, 0.8333, 0.1747], ["C", 0.5, 1.0, 0.1747], ["C", 0.6667, 0.3333, 0.1747], ["C", 0.8333, 0.6667, 0.1747], ["C", 0.8333, 0.1667, 0.1747], ["Si", 1.0, 0.5, 0.2152], ["Si", 0.1667, 0.8333, 0.2152], ["Si", 0.0, 0.0, 0.2152], ["Si", 0.1667, 0.3333, 0.2152], ["Si", 0.3333, 0.6667, 0.2152], ["Si", 0.3333, 0.1667, 0.2152], ["Si", 0.5, 0.5, 0.2152], ["Si", 0.6667, 0.8333, 0.2152], ["Si", 0.5, 1.0, 0.2152], ["Si", 0.6667, 0.3333, 0.2152], ["Si", 0.8333, 0.6667, 0.2152], ["Si", 0.8333, 0.1667, 0.2152], ["C", 0.1667, 0.6667, 0.2287], ["C", 0.3333, 0.0, 0.2287], ["C", 0.1667, 0.1667, 0.2287], ["C", 0.3333, 0.5, 0.2287], ["C", 0.5, 0.8333, 0.2287], ["C", 0.5, 0.3333, 0.2287], ["C", 0.6667, 0.6667, 0.2287], ["C", 0.8333, 0.0, 0.2287], ["C", 0.6667, 0.1667, 0.2287], ["C", 0.8333, 0.5, 0.2287], ["C", 0.0, 0.8333, 0.2287], ["C", 0.0, 0.3333, 0.2287], ["H", 0.1667, 0.6667, 0.2515], ["H", 0.3333, 0.0, 0.2515], ["H", 0.1667, 0.1667, 0.2515], ["H", 0.3333, 0.5, 0.2515], ["H", 0.5, 0.8333, 0.2515], ["H", 0.5, 0.3333, 0.2515], ["H", 0.6667, 0.6667, 0.2515], ["H", 0.8333, 0.0, 0.2515], ["H", 0.6667, 0.1667, 0.2515], ["H", 0.8333, 0.5, 0.2515], ["H", 0.0, 0.8333, 0.2515], ["H", 0.0, 0.3333, 0.2515], ["O", 0.9689, 0.1858, 0.9091], ["O", 0.7593, 0.2485, 0.8489], ["Sc", 0.5126, 0.8053, 0.7674], ["Sc", 0.6585, 0.0167, 0.7139], ["La", 0.352, 0.4358, 0.6595], ["O", 0.1344, 0.5728, 0.8331], ["O", 0.661, 0.2226, 0.7977], ["Sc", 0.1653, 0.7044, 0.7614], ["Sc", 0.6844, 0.709, 0.7125], ["O", 0.6608, 0.2176, 0.7235], ["O", 0.8441, 0.6728, 0.6186], ["O", 0.3518, 0.1803, 0.9633], ["La", 0.5839, 0.3169, 0.8351], ["La", 0.3171, 0.293, 0.9251], ["O", 0.1522, 0.5042, 0.6742], ["Sc", 0.0891, 0.1306, 0.7036], ["O", 0.5806, 0.6629, 0.7522], ["Sc", 0.997, 0.3608, 0.9359], ["O", 0.9771, 0.9891, 0.6202], ["La", 0.5408, 0.1436, 0.9304], ["O", 0.5648, 0.4665, 0.9252], ["O", 0.9675, 0.5147, 0.7618], ["O", 0.6665, 0.0197, 0.9124], ["O", 0.4722, 0.8503, 0.7249], ["O", 0.8326, 0.6746, 0.9647], ["Sc", 0.4873, 0.2748, 0.7081], ["O", 0.664, 0.8456, 0.6208], ["O", 0.9975, 0.2263, 0.731], ["O", 0.8443, 0.8783, 0.9133], ["O", 0.8792, 0.9084, 0.7893], ["O", 0.9745, 0.674, 0.9175], ["Sc", 0.2604, 0.0272, 0.8719], ["O", 0.8292, 0.3354, 0.6695], ["O", 0.1171, 0.0729, 0.8522], ["O", 0.0032, 0.4958, 0.6202], ["O", 0.6803, 0.0275, 0.7599], ["La", 0.0117, 0.5867, 0.8724], ["O", 0.1363, 0.0266, 0.9089], ["O", 0.3241, 0.8267, 0.6674], ["La", 0.814, 0.6647, 0.7828], ["O", 0.7873, 0.9324, 0.7204], ["O", 0.4711, 0.6761, 0.6782], ["O", 0.3999, 0.0695, 0.8381], ["O", 0.5459, 0.8788, 0.8098], ["O", 0.1661, 0.8173, 0.8622], ["O", 0.8431, 0.6803, 0.7273], ["Sc", 0.2148, 0.0229, 0.7671], ["O", 0.163, 0.3409, 0.6216], ["Sc", 0.8285, 0.9849, 0.651], ["Sc", 0.8286, 0.0168, 0.9407], ["O", 0.1656, 0.8365, 0.6208], ["O", 0.3279, 0.6706, 0.9637], ["Sc", 0.9738, 0.0274, 0.8842], ["O", 0.0055, 0.5116, 0.9646], ["O", 0.3242, 0.1576, 0.6215], ["O", 0.1411, 0.9721, 0.6743], ["O", 0.4226, 0.1974, 0.8941], ["O", 0.8441, 0.1843, 0.9649], ["O", 0.8436, 0.0508, 0.8535], ["O", 0.5862, 0.4818, 0.6941], ["La", 0.9451, 0.4118, 0.8063], ["O", 0.6577, 0.9988, 0.669], ["O", 0.8273, 0.531, 0.8241], ["Sc", 0.9919, 0.8376, 0.6443], ["O", 0.6694, 0.3254, 0.6199], ["O", 0.8298, 0.1644, 0.6215], ["Sc", 0.0276, 0.8003, 0.7063], ["La", 0.7382, 0.5085, 0.6554], ["Sc", 0.3208, 0.7078, 0.7004], ["La", 0.304, 0.8299, 0.8224], ["Sc", 0.3214, 0.0216, 0.6509], ["O", 0.8111, 0.3445, 0.9114], ["O", 0.1509, 0.8387, 0.9646], ["Sc", 0.1477, 0.6571, 0.6463], ["O", 0.0908, 0.8104, 0.785], ["O", 0.162, 0.3386, 0.962], ["La", 0.9325, 0.3993, 0.7177], ["O", 0.9118, 0.1717, 0.7982], ["O", 0.5004, 0.9867, 0.9658], ["Sc", 0.9981, 0.3292, 0.6475], ["O", 0.985, 0.9993, 0.965], ["O", 0.3632, 0.9451, 0.7704], ["O", 0.3057, 0.6401, 0.7725], ["O", 0.8293, 0.8118, 0.671], ["Sc", 0.7144, 0.0736, 0.819], ["O", 0.3285, 0.6686, 0.621], ["O", 0.5176, 0.5009, 0.6223], ["Sc", 0.8807, 0.0493, 0.7584], ["Sc", 0.7996, 0.1773, 0.8845], ["Sc", 0.1692, 0.6933, 0.9375], ["Sc", 0.0125, 0.0707, 0.8165], ["Sc", 0.4959, 0.8196, 0.6463], ["O", 0.6758, 0.3437, 0.9651], ["Sc", 0.7627, 0.5089, 0.9356], ["O", 0.4943, 0.0007, 0.6218], ["O", 0.5466, 0.4584, 0.7992], ["O", 0.0913, 0.9844, 0.732], ["Sc", 0.5537, 0.1341, 0.7628], ["O", 0.9876, 0.1638, 0.6702], ["O", 0.6672, 0.8463, 0.9646], ["La", 0.3789, 0.4162, 0.7707], ["O", 0.1409, 0.6992, 0.7192], ["O", 0.497, 0.1747, 0.6714], ["O", 0.1825, 0.1658, 0.7888], ["O", 0.9896, 0.6707, 0.6685], ["La", 0.4977, 0.778, 0.9258], ["O", 0.2952, 0.2754, 0.6987], ["O", 0.3431, 0.8418, 0.9154], ["Sc", 0.6593, 0.1725, 0.6482], ["O", 0.4203, 0.2202, 0.7501], ["O", 0.1348, 0.5243, 0.9112], ["Sc", 0.0022, 0.8591, 0.9357]]}, "structure_after_r2scan": {"lattice_angstrom": [[9.228, 5.328, 0.0], [-9.228, 5.328, 0.0], [0.0, 0.0, 46.804]], "sites_fractional": [["Si", 0.9983, 0.4963, 0.5852], ["Si", 0.1672, 0.833, 0.585], ["Si", 0.9976, 0.9985, 0.5853], ["Si", 0.1671, 0.3327, 0.5864], ["Si", 0.3325, 0.6635, 0.5854], ["Si", 0.3318, 0.165, 0.5871], ["Si", 0.5045, 0.4986, 0.5872], ["Si", 0.667, 0.8326, 0.5855], ["Si", 0.4982, 0.9978, 0.5861], ["Si", 0.6655, 0.3294, 0.5854], ["Si", 0.835, 0.6661, 0.5842], ["Si", 0.8325, 0.1638, 0.5857], ["C", 0.1657, 0.6648, 0.5724], ["C", 0.3335, 0.9994, 0.5726], ["C", 0.1659, 0.1657, 0.573], ["C", 0.3355, 0.4984, 0.5731], ["C", 0.499, 0.8317, 0.5726], ["C", 0.4993, 0.3308, 0.5728], ["C", 0.6673, 0.6663, 0.5724], ["C", 0.8324, 0.999, 0.572], ["C", 0.6659, 0.1631, 0.5724], ["C", 0.8324, 0.4972, 0.572], ["C", 0.0018, 0.8339, 0.5717], ["C", 0.9993, 0.3307, 0.5724], ["Si", 0.1664, 0.6663, 0.5318], ["Si", 0.3335, 0.0001, 0.532], ["Si", 0.1666, 0.1666, 0.5323], ["Si", 0.334, 0.4995, 0.5323], ["Si", 0.4997, 0.8331, 0.532], ["Si", 0.4995, 0.3328, 0.5323], ["Si", 0.6662, 0.6664, 0.532], ["Si", 0.8331, 1.0, 0.5317], ["Si", 0.6663, 0.1657, 0.5319], ["Si", 0.8329, 0.4992, 0.5317], ["Si", 0.0006, 0.8338, 0.5316], ["Si", 0.9997, 0.3325, 0.5319], ["C", 0.1667, 0.5, 0.5184], ["C", 0.3333, 0.8333, 0.5184], ["C", 0.1667, 1.0, 0.5184], ["C", 0.3333, 0.3333, 0.5184], ["C", 0.5, 0.6667, 0.5184], ["C", 0.5, 0.1667, 0.5184], ["C", 0.6667, 0.5, 0.5184], ["C", 0.8333, 0.8333, 0.5184], ["C", 0.6667, 1.0, 0.5184], ["C", 0.8333, 0.3333, 0.5184], ["C", 0.0, 0.6667, 0.5184], ["C", 0.0, 0.1667, 0.5184], ["Si", 0.1667, 0.5, 0.4779], ["Si", 0.3333, 0.8333, 0.4779], ["Si", 0.1667, 1.0, 0.4779], ["Si", 0.3333, 0.3333, 0.4779], ["Si", 0.5, 0.6667, 0.4779], ["Si", 0.5, 0.1667, 0.4779], ["Si", 0.6667, 0.5, 0.4779], ["Si", 0.8333, 0.8333, 0.4779], ["Si", 0.6667, 1.0, 0.4779], ["Si", 0.8333, 0.3333, 0.4779], ["Si", 0.0, 0.6667, 0.4779], ["Si", 0.0, 0.1667, 0.4779], ["C", 0.1667, 0.6667, 0.4644], ["C", 0.3333, 0.0, 0.4644], ["C", 0.1667, 0.1667, 0.4644], ["C", 0.3333, 0.5, 0.4644], ["C", 0.5, 0.8333, 0.4644], ["C", 0.5, 0.3333, 0.4644], ["C", 0.6667, 0.6667, 0.4644], ["C", 0.8333, 0.0, 0.4644], ["C", 0.6667, 0.1667, 0.4644], ["C", 0.8333, 0.5, 0.4644], ["C", 0.0, 0.8333, 0.4644], ["C", 0.0, 0.3333, 0.4644], ["Si", 0.1667, 0.6667, 0.4241], ["Si", 0.3333, 0.0, 0.4241], ["Si", 0.1667, 0.1667, 0.4241], ["Si", 0.3333, 0.5, 0.4241], ["Si", 0.5, 0.8333, 0.4241], ["Si", 0.5, 0.3333, 0.4241], ["Si", 0.6667, 0.6667, 0.4241], ["Si", 0.8333, 0.0, 0.4241], ["Si", 0.6667, 0.1667, 0.4241], ["Si", 0.8333, 0.5, 0.4241], ["Si", 0.0, 0.8333, 0.4241], ["Si", 0.0, 0.3333, 0.4241], ["C", 1.0, 0.5, 0.4108], ["C", 0.1667, 0.8333, 0.4108], ["C", 0.0, 0.0, 0.4108], ["C", 0.1667, 0.3333, 0.4108], ["C", 0.3333, 0.6667, 0.4108], ["C", 0.3333, 0.1667, 0.4108], ["C", 0.5, 0.5, 0.4108], ["C", 0.6667, 0.8333, 0.4108], ["C", 0.5, 1.0, 0.4108], ["C", 0.6667, 0.3333, 0.4108], ["C", 0.8333, 0.6667, 0.4108], ["C", 0.8333, 0.1667, 0.4108], ["Si", 1.0, 0.5, 0.3703], ["Si", 0.1667, 0.8333, 0.3703], ["Si", 0.0, 0.0, 0.3703], ["Si", 0.1667, 0.3333, 0.3703], ["Si", 0.3333, 0.6667, 0.3703], ["Si", 0.3333, 0.1667, 0.3703], ["Si", 0.5, 0.5, 0.3703], ["Si", 0.6667, 0.8333, 0.3703], ["Si", 0.5, 1.0, 0.3703], ["Si", 0.6667, 0.3333, 0.3703], ["Si", 0.8333, 0.6667, 0.3703], ["Si", 0.8333, 0.1667, 0.3703], ["C", 0.1667, 0.6667, 0.3569], ["C", 0.3333, 0.0, 0.3569], ["C", 0.1667, 0.1667, 0.3569], ["C", 0.3333, 0.5, 0.3569], ["C", 0.5, 0.8333, 0.3569], ["C", 0.5, 0.3333, 0.3569], ["C", 0.6667, 0.6667, 0.3569], ["C", 0.8333, 0.0, 0.3569], ["C", 0.6667, 0.1667, 0.3569], ["C", 0.8333, 0.5, 0.3569], ["C", 0.0, 0.8333, 0.3569], ["C", 0.0, 0.3333, 0.3569], ["H", 0.1667, 0.6667, 0.334], ["H", 0.3333, 0.0, 0.334], ["H", 0.1667, 0.1667, 0.334], ["H", 0.3333, 0.5, 0.334], ["H", 0.5, 0.8333, 0.334], ["H", 0.5, 0.3333, 0.334], ["H", 0.6667, 0.6667, 0.334], ["H", 0.8333, 0.0, 0.334], ["H", 0.6667, 0.1667, 0.334], ["H", 0.8333, 0.5, 0.334], ["H", 0.0, 0.8333, 0.334], ["H", 0.0, 0.3333, 0.334], ["Si", 0.0026, 0.5013, 0.9993], ["Si", 0.1657, 0.8339, 0.9994], ["Si", 0.9992, 1.0, 0.9998], ["Si", 0.1635, 0.3302, 0.9973], ["Si", 0.3346, 0.669, 0.9992], ["Si", 0.3343, 0.1655, 0.9984], ["Si", 0.5, 0.5002, 0.0068], ["Si", 0.6656, 0.8366, 0.9998], ["Si", 0.4993, 0.998, 0.0004], ["Si", 0.6705, 0.3374, 0.9985], ["Si", 0.8352, 0.6688, 0.0002], ["Si", 0.8338, 0.1695, 0.9995], ["C", 0.1682, 0.668, 0.0131], ["C", 0.3327, 0.0003, 0.0131], ["C", 0.1679, 0.1673, 0.0121], ["C", 0.3313, 0.4987, 0.0122], ["C", 0.4997, 0.8319, 0.0139], ["C", 0.5014, 0.3334, 0.0129], ["C", 0.6671, 0.6686, 0.0133], ["C", 0.8332, 0.0017, 0.0132], ["C", 0.6669, 0.1693, 0.0127], ["C", 0.8352, 0.5018, 0.0129], ["C", 0.0, 0.8345, 0.0136], ["C", 0.0014, 0.3343, 0.0129], ["Si", 0.1671, 0.6674, 0.0533], ["Si", 0.3324, 0.9996, 0.0533], ["Si", 0.1664, 0.1664, 0.0529], ["Si", 0.332, 0.4994, 0.054], ["Si", 0.4997, 0.8332, 0.0538], ["Si", 0.5002, 0.3325, 0.0541], ["Si", 0.6671, 0.6675, 0.0544], ["Si", 0.8331, 0.0007, 0.0535], ["Si", 0.6672, 0.1676, 0.0532], ["Si", 0.8341, 0.5, 0.0533], ["Si", 0.0005, 0.8335, 0.0536], ["Si", 0.0001, 0.333, 0.0532], ["C", 0.1667, 0.5, 0.0671], ["C", 0.3333, 0.8333, 0.0671], ["C", 0.1667, 1.0, 0.0671], ["C", 0.3333, 0.3333, 0.0671], ["C", 0.5, 0.6667, 0.0671], ["C", 0.5, 0.1667, 0.0671], ["C", 0.6667, 0.5, 0.0671], ["C", 0.8333, 0.8333, 0.0671], ["C", 0.6667, 1.0, 0.0671], ["C", 0.8333, 0.3333, 0.0671], ["C", 0.0, 0.6667, 0.0671], ["C", 0.0, 0.1667, 0.0671], ["Si", 0.1667, 0.5, 0.1076], ["Si", 0.3333, 0.8333, 0.1076], ["Si", 0.1667, 1.0, 0.1076], ["Si", 0.3333, 0.3333, 0.1076], ["Si", 0.5, 0.6667, 0.1076], ["Si", 0.5, 0.1667, 0.1076], ["Si", 0.6667, 0.5, 0.1076], ["Si", 0.8333, 0.8333, 0.1076], ["Si", 0.6667, 1.0, 0.1076], ["Si", 0.8333, 0.3333, 0.1076], ["Si", 0.0, 0.6667, 0.1076], ["Si", 0.0, 0.1667, 0.1076], ["C", 0.1667, 0.6667, 0.1211], ["C", 0.3333, 0.0, 0.1211], ["C", 0.1667, 0.1667, 0.1211], ["C", 0.3333, 0.5, 0.1211], ["C", 0.5, 0.8333, 0.1211], ["C", 0.5, 0.3333, 0.1211], ["C", 0.6667, 0.6667, 0.1211], ["C", 0.8333, 0.0, 0.1211], ["C", 0.6667, 0.1667, 0.1211], ["C", 0.8333, 0.5, 0.1211], ["C", 0.0, 0.8333, 0.1211], ["C", 0.0, 0.3333, 0.1211], ["Si", 0.1667, 0.6667, 0.1614], ["Si", 0.3333, 0.0, 0.1614], ["Si", 0.1667, 0.1667, 0.1614], ["Si", 0.3333, 0.5, 0.1614], ["Si", 0.5, 0.8333, 0.1614], ["Si", 0.5, 0.3333, 0.1614], ["Si", 0.6667, 0.6667, 0.1614], ["Si", 0.8333, 0.0, 0.1614], ["Si", 0.6667, 0.1667, 0.1614], ["Si", 0.8333, 0.5, 0.1614], ["Si", 0.0, 0.8333, 0.1614], ["Si", 0.0, 0.3333, 0.1614], ["C", 1.0, 0.5, 0.1747], ["C", 0.1667, 0.8333, 0.1747], ["C", 0.0, 0.0, 0.1747], ["C", 0.1667, 0.3333, 0.1747], ["C", 0.3333, 0.6667, 0.1747], ["C", 0.3333, 0.1667, 0.1747], ["C", 0.5, 0.5, 0.1747], ["C", 0.6667, 0.8333, 0.1747], ["C", 0.5, 1.0, 0.1747], ["C", 0.6667, 0.3333, 0.1747], ["C", 0.8333, 0.6667, 0.1747], ["C", 0.8333, 0.1667, 0.1747], ["Si", 1.0, 0.5, 0.2152], ["Si", 0.1667, 0.8333, 0.2152], ["Si", 0.0, 0.0, 0.2152], ["Si", 0.1667, 0.3333, 0.2152], ["Si", 0.3333, 0.6667, 0.2152], ["Si", 0.3333, 0.1667, 0.2152], ["Si", 0.5, 0.5, 0.2152], ["Si", 0.6667, 0.8333, 0.2152], ["Si", 0.5, 1.0, 0.2152], ["Si", 0.6667, 0.3333, 0.2152], ["Si", 0.8333, 0.6667, 0.2152], ["Si", 0.8333, 0.1667, 0.2152], ["C", 0.1667, 0.6667, 0.2287], ["C", 0.3333, 0.0, 0.2287], ["C", 0.1667, 0.1667, 0.2287], ["C", 0.3333, 0.5, 0.2287], ["C", 0.5, 0.8333, 0.2287], ["C", 0.5, 0.3333, 0.2287], ["C", 0.6667, 0.6667, 0.2287], ["C", 0.8333, 0.0, 0.2287], ["C", 0.6667, 0.1667, 0.2287], ["C", 0.8333, 0.5, 0.2287], ["C", 0.0, 0.8333, 0.2287], ["C", 0.0, 0.3333, 0.2287], ["H", 0.1667, 0.6667, 0.2515], ["H", 0.3333, 0.0, 0.2515], ["H", 0.1667, 0.1667, 0.2515], ["H", 0.3333, 0.5, 0.2515], ["H", 0.5, 0.8333, 0.2515], ["H", 0.5, 0.3333, 0.2515], ["H", 0.6667, 0.6667, 0.2515], ["H", 0.8333, 0.0, 0.2515], ["H", 0.6667, 0.1667, 0.2515], ["H", 0.8333, 0.5, 0.2515], ["H", 0.0, 0.8333, 0.2515], ["H", 0.0, 0.3333, 0.2515], ["O", 0.9775, 0.1673, 0.9089], ["O", 0.7722, 0.2231, 0.8471], ["Sc", 0.5172, 0.7834, 0.7677], ["Sc", 0.6655, 0.9972, 0.7144], ["La", 0.3507, 0.4219, 0.6586], ["O", 0.1432, 0.558, 0.8343], ["O", 0.6708, 0.2025, 0.7971], ["Sc", 0.1758, 0.688, 0.762], ["Sc", 0.6925, 0.6923, 0.7137], ["O", 0.6674, 0.1979, 0.7238], ["O", 0.8478, 0.6711, 0.6187], ["O", 0.3516, 0.1762, 0.9639], ["La", 0.5983, 0.2973, 0.835], ["La", 0.3021, 0.2737, 0.9261], ["O", 0.1566, 0.4984, 0.6737], ["Sc", 0.0967, 0.1188, 0.7031], ["O", 0.5896, 0.6449, 0.7531], ["Sc", 0.9899, 0.3484, 0.9352], ["O", 0.9807, 0.9859, 0.6203], ["La", 0.5555, 0.128, 0.9295], ["O", 0.5442, 0.5062, 0.928], ["O", 0.9722, 0.5016, 0.7633], ["O", 0.6728, 0.9966, 0.9113], ["O", 0.4797, 0.8287, 0.725], ["O", 0.8296, 0.6751, 0.9656], ["Sc", 0.4926, 0.2623, 0.7083], ["O", 0.6664, 0.8426, 0.6206], ["O", 0.0011, 0.2097, 0.7315], ["O", 0.8457, 0.8606, 0.9139], ["O", 0.8951, 0.8915, 0.7895], ["O", 0.9508, 0.6518, 0.9174], ["Sc", 0.2726, 0.0162, 0.8736], ["O", 0.8309, 0.3293, 0.67], ["O", 0.1309, 0.0596, 0.853], ["O", 0.0025, 0.492, 0.6205], ["O", 0.6874, 0.0053, 0.7608], ["La", 0.0123, 0.5743, 0.8731], ["O", 0.1413, 0.0074, 0.9096], ["O", 0.3275, 0.8203, 0.6677], ["La", 0.8295, 0.647, 0.7834], ["O", 0.7948, 0.915, 0.7207], ["O", 0.4703, 0.6624, 0.6768], ["O", 0.4176, 0.0507, 0.8415], ["O", 0.5495, 0.8563, 0.8102], ["O", 0.1717, 0.8052, 0.8636], ["O", 0.855, 0.6697, 0.7282], ["Sc", 0.2234, 0.0072, 0.7673], ["O", 0.1642, 0.3382, 0.6214], ["Sc", 0.831, 0.9798, 0.6506], ["Sc", 0.8307, 0.0041, 0.9405], ["O", 0.1677, 0.8335, 0.621], ["O", 0.3334, 0.6631, 0.9643], ["Sc", 0.9801, 0.0054, 0.8843], ["O", 0.0104, 0.5028, 0.9645], ["O", 0.3256, 0.156, 0.6219], ["O", 0.1458, 0.9674, 0.6752], ["O", 0.4322, 0.1956, 0.8965], ["O", 0.8395, 0.1733, 0.9643], ["O", 0.8561, 0.0262, 0.8522], ["O", 0.5968, 0.4709, 0.6952], ["La", 0.9581, 0.3928, 0.8074], ["O", 0.6606, 0.9907, 0.6694], ["O", 0.8409, 0.5121, 0.8265], ["Sc", 0.9947, 0.8346, 0.6448], ["O", 0.6701, 0.3202, 0.6203], ["O", 0.8313, 0.1607, 0.6217], ["Sc", 0.0382, 0.7909, 0.707], ["La", 0.7442, 0.5047, 0.655], ["Sc", 0.3234, 0.6941, 0.6997], ["La", 0.3113, 0.814, 0.824], ["Sc", 0.3244, 0.0155, 0.6503], ["O", 0.8139, 0.3119, 0.909], ["O", 0.152, 0.8256, 0.9645], ["Sc", 0.1512, 0.6529, 0.6459], ["O", 0.1029, 0.7949, 0.786], ["O", 0.1607, 0.3296, 0.9624], ["La", 0.9315, 0.3791, 0.7189], ["O", 0.9245, 0.1537, 0.7978], ["O", 0.4988, 0.9855, 0.9665], ["Sc", 0.0001, 0.3241, 0.6477], ["O", 0.9901, 0.9929, 0.9648], ["O", 0.3707, 0.9225, 0.7706], ["O", 0.3099, 0.6127, 0.7714], ["O", 0.8304, 0.8056, 0.6706], ["Sc", 0.7233, 0.0514, 0.8176], ["O", 0.3293, 0.6662, 0.6207], ["O", 0.5174, 0.4977, 0.6221], ["Sc", 0.8922, 0.0297, 0.7583], ["Sc", 0.8077, 0.1517, 0.8835], ["Sc", 0.1826, 0.6822, 0.9382], ["Sc", 0.0228, 0.0532, 0.8172], ["Sc", 0.498, 0.8113, 0.6463], ["O", 0.6721, 0.3495, 0.9635], ["Sc", 0.7385, 0.5238, 0.9359], ["O", 0.4952, 0.9964, 0.622], ["O", 0.5626, 0.4382, 0.7995], ["O", 0.0958, 0.975, 0.733], ["Sc", 0.5606, 0.1118, 0.7627], ["O", 0.9932, 0.1588, 0.6704], ["O", 0.6686, 0.8395, 0.965], ["La", 0.39, 0.3977, 0.7715], ["O", 0.1498, 0.691, 0.7202], ["O", 0.4984, 0.1652, 0.6717], ["O", 0.1977, 0.1511, 0.7899], ["O", 0.9954, 0.6683, 0.6687], ["La", 0.5075, 0.7412, 0.9252], ["O", 0.3026, 0.2678, 0.6996], ["O", 0.3538, 0.819, 0.9155], ["Sc", 0.6615, 0.1658, 0.6485], ["O", 0.4247, 0.197, 0.7501], ["O", 0.1327, 0.5112, 0.9114], ["Sc", 0.0046, 0.8444, 0.9366]]}, "definitions": "The barrier for holes is the channel's valence edge less the insulator's, and that for electrons is the insulator's conduction edge less the channel's. By our own rule, the glass's valence edge passes over one filled level for every 20 anions, which in oxides usually puts it 0.2 to 0.7 eV under the highest, and with nitrogen can put it further. Its conduction edge passes over up to as many empty levels that are spread over fewer than ten atoms.", "run_times": ["r²SCAN and HSE06 on the channel's crystal (8 atoms): 8 s on 16 vCPUs (Intel Xeon).", "melt, quench and vibrations of the glass with PET-MAD, 6 runs (100 atoms): 1,862 to 2,457 s each on 4 vCPUs (AMD EPYC).", "r²SCAN relaxation of the glass in the DFT code, 6 runs (100 atoms): 125 to 607 s each on 16 vCPUs (AMD EPYC, Intel Xeon).", "levels of the glass in the DFT code, once with HSE06 and twice with dielectric-dependent PBE0, 6 runs (100 atoms): 281 to 528 s each on 16 vCPUs (AMD EPYC).", "melt and quench of the insulator on the channel with PET-MAD, 10 runs (280 atoms): 699 to 2,310 s each on 16 vCPUs (AMD EPYC, Intel Xeon).", "r²SCAN relaxation of the stack in the DFT code, 10 runs (376 atoms): 178 to 380 s each on 16 vCPUs (AMD EPYC, Intel Xeon)."]}